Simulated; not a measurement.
{"reaction": "[Mg(OH)2]2 → 2 Mg(OH)2", "what": "Splitting the dimer of dihydroxomagnesium, in the gas", "ligands": {"OH": "hydroxo"}, "about": "Each species is calculated as one uncharged molecule in vacuum, in its lowest form found, whatever its form in a real solid, liquid or vapour. Molecules are chosen to fill series, and some have never been made.", "series": ["Splitting the dimer of M(OH)2, in the gas", "Splitting the dimer of MgZ2, in the gas"], "method": {"program": "Our DFT code, in Gaussian basis sets, with all electrons and scalar relativity (X2C).", "structures": "Shapes, conformers and spins were searched with the learned potential OrbMol-v2. The lowest few of each spin were then relaxed in PBE0-D3(BJ), which also gave the harmonic vibrations. That used x2c-TZVPPall on C and H, and the energies' basis on other atoms.", "energies": "Single points on those structures, each with a search for lower electronic states, in x2c-TZVPPall (quadruple zeta from K on) with added diffuse functions, and with no counterpoise correction. Open shells are unrestricted, and so is a singlet where that lowers it. Each species has the spin that is lowest in ωB97M-V, which is the main method. ωB97M(2) is a double hybrid.", "CCSD(T)": "On restricted Hartree–Fock orbitals, in x2c-TZVPPall, plus MP2's change on going to x2c-QZVPPall with added diffuse functions. Hf to Hg instead have cc-pwCVTZ-PP and cc-pwCVQZ-PP, with core potentials. The valence is correlated, with any shells just under it, and the rest is frozen. It isn't extrapolated to a complete basis.", "ωB97M-V in PySCF": "A repeat in a second code, PySCF, on the same structures, in def2-TZVPPD, which has core potentials beyond Kr and otherwise no relativity.", "thermal_terms": "An ideal gas at 1 bar, of rigid rotors with PBE0-D3(BJ)'s unscaled harmonic vibrations. The entropy of modes under about 100 cm⁻¹ is damped by Grimme's formula. Only one conformer counts, so entropies and free energies of floppy molecules are rough. All the methods share these terms, and the spin–orbit shift.", "charges_and_bond_orders": "Intrinsic charges and spin populations come from our DFT code's own form of intrinsic atomic orbitals, and bond orders are Wiberg–Mayer indices in similar orbitals.", "spin_orbit_coupling": "Only degenerate radicals' first-order lowering is counted, from their PBE0 orbitals, or for a free atom from our DFT code's built-in PBE atom."}, "check_against_measurements": "This reaction counts as unchecked, as the check had too few cases like it. On 20 measured enthalpies of splitting dimers (halides of Li, Na, K, Al, Ga, In, Sn and Fe, and Al2Me6), ωB97M-V is off by a mean of 5 kJ/mol (3.1%), and passes the marks that were set beforehand.", "check_of_the_search": "Of 139 random reactions that were searched again, with 2.5 times the effort and other random starts, 0 of 263 species and 2 of 32 saddles came out over 4 kJ/mol lower. The largest fall in a barrier was 41 kJ/mol (13%). The reaction enthalpies moved by a mean of 0.1 kJ/mol (0.04%). That leaves out 1 whose repeat hadn't ended.", "products_less_reactants": {"enthalpy_at_298_K_kJ_per_mol": {"ωB97M-V": 283.7, "PBE0-D3(BJ)": 285.9, "r²SCAN-D4": 290.7, "ωB97M(2)": 287.0, "CCSD(T)": 291.8, "ωB97M-V in PySCF": 283.6}, "agreement": "The 6 values agree on its sign. They span 8 kJ/mol, or 3% of ωB97M-V's.", "its_parts_kJ_per_mol": {"ωB97M-V electronic energy": 293.9, "spin–orbit shift": 0.0, "PBE0-D3(BJ) zero-point energy": -17.2, "heating to 298 K": 7.1}, "PBE0-D3(BJ)_entropy_at_298_K_J_per_mol_K": 186, "ωB97M-V_Gibbs_energy_at_1_bar_kJ_per_mol": {"298 K": 228, "500 K": 191, "700 K": 156}, "D3(BJ)_dispersion's_part_of_PBE0's_value_kJ_per_mol": 7.8}, "ceilings_on_the_rate": {"method": "A rough ceiling, as no path was searched: the equilibrium constant, times the rate at which the two products would rejoin if every collision of hard spheres 5 Å across did so, and at most kT/h. A barrier to rejoining, a change of spin or the need to line up makes the real rate lower, perhaps by powers of ten. It's the forward rate alone, in the high-pressure limit, so a small molecule at a reactor's pressure can be far slower, and a surface far faster. The rates aren't checked against measurements, and an error of 10 kJ/mol changes one 8-fold at 300 °C. The methods share their entropies, whose error can be tenfold too, and isn't in the spread.", "200 °C": {"log10_of_the_rate_per_s": {"ωB97M-V": -12.1, "PBE0-D3(BJ)": -12.3, "r²SCAN-D4": -12.9, "ωB97M(2)": -12.5, "CCSD(T)": -13.0}, "spread_across_methods_in_powers_of_ten": 0.9, "in_ωB97M-V": {"set_by": "the products' parting", "ΔH_kJ_per_mol": 283, "log10_of_the_prefactor_of_exp(−ΔH/RT)_per_s": 19.1}}, "300 °C": {"log10_of_the_rate_per_s": {"ωB97M-V": -6.7, "PBE0-D3(BJ)": -6.9, "r²SCAN-D4": -7.4, "ωB97M(2)": -7.0, "CCSD(T)": -7.5}, "spread_across_methods_in_powers_of_ten": 0.7, "in_ωB97M-V": {"set_by": "the products' parting", "ΔH_kJ_per_mol": 282, "log10_of_the_prefactor_of_exp(−ΔH/RT)_per_s": 19.0}}, "400 °C": {"log10_of_the_rate_per_s": {"ωB97M-V": -3.0, "PBE0-D3(BJ)": -3.1, "r²SCAN-D4": -3.5, "ωB97M(2)": -3.2, "CCSD(T)": -3.6}, "spread_across_methods_in_powers_of_ten": 0.6, "in_ωB97M-V": {"set_by": "the products' parting", "ΔH_kJ_per_mol": 281, "log10_of_the_prefactor_of_exp(−ΔH/RT)_per_s": 18.8}}}, "species": [{"species": "[Mg(OH)2]2", "name": "dihydroxomagnesium dimer", "formula": "H4Mg2O4", "spin": "singlet", "starts_relaxed": {"by the learned potential": 72, "by DFT, until clearly higher": 1}, "in_PBE0-D3(BJ)": {"bonds_to_the_centre": [{"ligand": "OH", "count": 2, "binds": "bridging", "distances_Å": {"Mg–O": [1.933, 1.934]}, "sum_of_those_bonds'_orders": 0.37, "ligand's_intrinsic_charge_e": -0.83}, {"ligand": "OH", "count": 2, "distances_Å": {"Mg–O": 1.793}, "bond_order": 0.33, "relaxed_force_constant_N_per_m": 220, "ligand's_intrinsic_charge_e": -0.87}], "angles_degrees": {"O–Mg–O": [83, 134, 143]}, "distance_between_the_centres_Å": 2.893, "bond_order_between_the_centres": 0.0, "centre's_charge_e": {"intrinsic": 1.7, "Bader": 1.76}, "dipole_moment_D": 0.01, "highest_filled_level_eV": -7.47, "orbital_gap_eV": 6.32, "zero_point_energy_kJ_per_mol": 141.9, "entropy_at_298_K_J_per_mol_K": 403, "strongest_harmonic_infrared_bands_[cm⁻¹,km/mol]": [[157, 194], [265, 238], [415, 231], [551, 210], [779, 517]], "atoms_Å": "Mg 0.000 0.000 0.000; O -0.675 0.551 -1.725; H -0.264 0.635 -2.579; O 1.481 -0.562 0.840; H 2.398 -0.766 0.707; Mg -2.495 0.891 -1.163; O -1.820 0.338 0.562; H -2.232 0.256 1.416; O -3.975 1.453 -2.003; H -4.892 1.657 -1.869"}}, {"species": "Mg(OH)2", "name": "dihydroxomagnesium", "formula": "H2MgO2", "spin": "singlet", "starts_relaxed": {"by the learned potential": 32, "by DFT, until clearly higher": 3}, "in_PBE0-D3(BJ)": {"bonds_to_the_centre": [{"ligand": "OH", "count": 2, "distances_Å": {"Mg–O": 1.774}, "bond_order": 0.33, "relaxed_force_constant_N_per_m": 203, "ligand's_intrinsic_charge_e": -0.88}], "angles_degrees": {"O–Mg–O": [180]}, "centre's_charge_e": {"intrinsic": 1.75, "Bader": 1.77}, "dipole_moment_D": 0.12, "highest_filled_level_eV": -7.94, "orbital_gap_eV": 6.76, "zero_point_energy_kJ_per_mol": 62.4, "entropy_at_298_K_J_per_mol_K": 295, "strongest_harmonic_infrared_bands_[cm⁻¹,km/mol]": [[160, 57], [199, 241], [211, 28], [902, 187], [4069, 149]], "atoms_Å": "Mg 0.000 0.000 0.000; O 0.005 -1.767 -0.159; H 0.123 -2.529 -0.710; O -0.012 1.767 0.150; H -0.052 2.539 0.698"}}], "notes_on_the_results": {"remarks": ["The dimer is bridged by 2 OH."]}, "run_times": ["search over shapes, conformers and spins, with the learned potential OrbMol-v2, 2 runs (5 to 10 atoms): 32 to 129 s each on 4 vCPUs (AMD EPYC).", "PBE0-D3(BJ) relaxations and vibrations, in our DFT code, 2 runs (5 to 10 atoms): 111 to 139 s each on 4 vCPUs (AMD EPYC, Intel Xeon).", "single points in four functionals, with PBE0's charges and bond orders, in our DFT code, 2 runs (5 to 10 atoms): 30 to 75 s each on 4 vCPUs (AMD EPYC).", "CCSD(T) in a triple-zeta basis, and MP2 in a quadruple-zeta one, in our DFT code (10 atoms): 44 s on 16 vCPUs (AMD EPYC).", "CCSD(T) in a triple-zeta basis, and MP2 in a quadruple-zeta one, in our DFT code (5 atoms): 10 s on 4 vCPUs (AMD EPYC)."]}